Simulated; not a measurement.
{"formula": "GeAs", "space_group": "I4mm", "property": "plasma frequency and Fermi velocity", "method": {"name": "r²SCAN", "program": "The DFT code and BoltzTraP2 26.3.1", "known_error": "In our tests on 28 metals, its plasma frequencies missed the measured ones by 13% in the median and were mostly too high, most of all in the magnets Fe and FeSn, at 1.7 and 2.6 times the measured."}, "notes": ["BoltzTraP2 interpolated the bands from 1183 irreducible k-points. The sums over the Fermi surface are at 300 K, without spin–orbit coupling. The plasma frequency is Drude's, unscreened. All electrons are taken to have one mean free path λ, which isn't calculated. Correlations that make electrons heavier are left out.", "The remaining notes are on the crystal's structure and ground state.", "A real form can lie above another if it is made at high pressure or temperature. DFT can also misrank two forms, as r²SCAN puts rutile above anatase, and hcp Co above bcc."], "values": {"plasma_frequency_eV": 7.93, "rms_fermi_velocity_1e5_m_per_s": 14.5, "resistivity_times_mean_free_path_1e-16_ohm_m2": 11.8, "lowest_plasma_frequency_eV": 2.8, "highest_plasma_frequency_eV": 9.5, "resistivity_times_mean_free_path_along_best_axis_1e-16_ohm_m2": 8.23, "resistivity_times_mean_free_path_along_worst_axis_1e-16_ohm_m2": 82.5}, "structure": {"cell": {"a": 3.696, "c": 5.972}, "sites": [["Ge", "2a", 0, 0, 0], ["As", "2a", 0, 0, 0.4172]], "relaxed_in": "r²SCAN", "starting_structure": "a calculated one from the Materials Project"}, "ground_state": {"method": "r²SCAN", "program": "dft", "energy_above_hull_meV_per_atom": 149, "magnetic_order": "none"}, "notes_on_the_results": {"notes": ["The plasma frequency is 9.50 eV in the ab plane and 2.80 along c, with a root mean square of 7.93. On their own k-mesh, these sums have 0.23 states per eV and atom at the Fermi level.", "The resistivity times λ is 8.23 × 10⁻¹⁶ Ω m² in the ab plane and 82.5 along c, with a harmonic mean of 11.8.", "The remaining notes are on the crystal's structure and ground state.", "The crystal lies 149 meV per atom above another structure of this formula, one from the Materials Project in space group C2/m, whose strongest bonds, judged by their lengths, form layers."]}, "run_times": {"this_property": ["r²SCAN single point with band energies, 5 runs (2 atoms, 1,024 k-points): from 8 s (bands at 183 k-points) to 15 s (bands at 1,183 k-points) on 4 vCPUs (AMD EPYC), summing to 52 s.", "BoltzTraP2, band interpolation and Boltzmann transport, 3 runs (2 atoms, 2 bands): from 6 s (183 irreducible k-points) to 14 s (1,183 irreducible k-points) on 4 vCPUs (AMD EPYC), summing to 27 s.", "Together these used 5.3 vCPU-minutes."]}}